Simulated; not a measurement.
{"fragment": "B", "formula": "B", "covered_by": "F*, 14 in the cell, or 13.9 a nm²", "face": "Rh(111)", "about": "Part of a network of reactions for the thermal atomic layer deposition of Rh on itself. The slab was cut from the crystal at rev-vdW-DF2's lattice (a = 3.811 Å), and is 6.6 Å thick, with its lowest 50% of atoms held. In rev-vdW-DF2's tests of this slab with Cl, CO and an adatom, a finer k-mesh than the energies' moved an energy of adsorption by up to 0.01 eV (0.6%), a wider cell (where the site was the same) by 0.04 eV (2.1%), and more held layers by 0.06 eV (3.0%), where the percentages are of those energies' mean size. The clean slab has no moment in rev-vdW-DF2, but r²SCAN+rVV10 has a magnetic state that is 3 meV an atom lower, which isn't used.", "method": "Plane-wave PAW DFT in our DFT code. rev-vdW-DF2 made the structures and vibrations, from starts that learned potentials proposed, and r²SCAN+rVV10, optB88-vdW and RPBE are single points on those structures. optB88-vdW is close kin to rev-vdW-DF2, so their agreement shows little. RPBE has no dispersion, so it binds large fragments too weakly, to the slab and to each other. A star marks what is adsorbed. Energies are electronic, with no zero-point energy unless they say so. PET-MAD ran with D3 dispersion. The slab is Rh64, with its lowest 32 atoms held, in a cell of 1.01 nm² by 22.5 Å, with a dipole correction. Its k-mesh is 2×2 shifted for structures and 3×3 shifted for energies, which are extrapolated from a Gaussian smearing of 0.2 eV. Each energy had a search for lower electronic states. rev-vdW-DF2's also tested for a magnet, and the other methods have spin only where it found one. In a bond or a structure the slab's atoms are marked (s) and the layer's (l), and z is from the slab's highest atom under the layer alone. Atoms count as bonded within 1.22 times the sum of their covalent radii plus 0.1 Å, and hollows of different stacking aren't told apart. Wavenumbers are with the slab held still, so by the reduced mass the stretch of a bond to one of its atoms is too low, by up to about half where that atom is much the lighter. The layer is held still too, so the stretch of a heavy atom's bond to one of its light atoms can be several times too low. The layer's copies are spectators, and whatever the equation names is added to them. Every structure has that same count, which stay whole on the slab but are arranged anew, and its energy is taken against the layer alone, as its own search arranged it, which needn't be the lowest way. What is added can squeeze the spectators into the rest of a small cell, which can cost more than on a wide face at this coverage. Only a metal atom that is added, bare or in a complex, may bond to spectators, and not if one of its ligands is their like. Any other bond to one counts as another species, and so as another step. Whether such a layer would form, or last at a process's temperature, isn't tested here.", "the_layer_alone_in_rev-vdW-DF2": {"copies_by_their_bonds": {"F to 1 Rh": 5, "F to 2 Rh": 5, "F to 3 Rh": 4}}, "known_errors": ["Against 9 binding energies of H, O and small molecules on Ru, Rh and Ir, derived from measurements, the mean absolute error was 0.33 eV (29% of the mean size) in rev-vdW-DF2, 0.49 (43%) in r²SCAN+rVV10, 0.33 (29%) in optB88-vdW and 0.29 (25%) in RPBE. In rev-vdW-DF2, all of them were too strong. RPBE's error is mostly that of NH₃ and two alkanes, which it binds too weakly or not at all. In rev-vdW-DF2, 7 differences between them of over 0.2 eV (0.61 on average) were 25% off, and 100% had the right sign. So rev-vdW-DF2 missed our pass mark (0.2 eV and 25%, with differences under 50% off and 85% right in sign). Trends between faces are barely tested. No measured case had a halogen, a precursor or a large ligand, or was on Mo or a compound.", "No measured case had B, Si, P, a bare cluster or a C–C scission, and the error in an energy of formation grows with each atom.", "That check is of clean faces. Among spectators only two values were checked, water's binding among O on Ru and CO's barrier to burning among O on Rh (with 0.44 of a layer, against the measured 0.5), and the mean absolute error was 0.18 eV (20% of the mean size) in rev-vdW-DF2, 0.33 (37%) in r²SCAN+rVV10, 0.18 (21%) in optB88-vdW and 0.27 (30%) in RPBE. These are too few for a pass.", "A lower arrangement may exist. A fragment that is no step's reactant has seldom had such a start.", "Of 161 random states and tops on covered faces, a search twice as long from another seed found one lower by over 0.1 eV for 29 (18%), by 1.12 eV at most, and only a higher one for 25. It found one for 1 of the 2 that had none.", "In 14 random cases with no spin in the narrower cells, VASP's r²SCAN+rVV10 gave the saddles' heights over their two ends within 0.008 eV of this program's on average (1.0% of their mean size), and 0.04 eV at worst."], "search": "The learned potential PET-MAD relaxed 72 starts, and then 32 changes to the lowest. One more had DFT's state on the clean face, held while the spectators settled. Some were set aside, as a spectator rose out of contact with the slab (66 starts). Another learned potential relaxed the lowest again. DFT relaxed 4 of the proposed structures.", "reaction": "BH3(g) → B* + 1.5 H2(g)", "its_energy_eV": {"covered": {"rev-vdW-DF2": 0.32, "r²SCAN+rVV10": 0.36, "optB88-vdW": 0.5, "RPBE": 0.87, "range": "0.55 eV, 107% of their mean size (0.18 eV without RPBE)", "signs": "agree"}, "clean": {"rev-vdW-DF2": -1.29, "r²SCAN+rVV10": -1.44, "optB88-vdW": -1.14, "RPBE": -0.96}}, "rise_from_the_clean_face_eV": {"rev-vdW-DF2": 1.61, "r²SCAN+rVV10": 1.79, "optB88-vdW": 1.64, "RPBE": 1.83, "range": "0.22 eV, 13% of their mean size (0.18 eV without RPBE)", "signs": "agree"}, "in_rev-vdW-DF2": {"bonded": "B to 3 Rh", "bonded_on_the_clean_face": "B to 3 Rh", "bonds_to_the_slab_Å": {"B1–Rh(s)": [1.94, 1.95, 1.95]}, "bader_charge_e": 0.57, "work_function_eV": {"the_layer_alone": 8.38, "with_it": 8.23}, "wavenumbers_cm-1": "502 529 564", "to_the_nearest_spectators_Å": ["B1–F(l) 2.93", "B1–F(l) 2.98", "B1–F(l) 2.98"], "structure_Å": "B1 0.00 0.00 1.06; Rh(s) -1.38 -0.84 -0.04; Rh(s) 0.02 1.59 -0.05; Rh(s) 1.41 -0.86 0.01; F(l) -2.18 -1.90 1.55; F(l) 0.48 2.90 1.54; F(l) 2.10 -2.05 1.58"}, "run_times": ["a search for a fragment's layers with the learned potential PET-MAD (88 atoms): 1,709 s on 16 vCPUs (AMD EPYC).", "anneals by molecular dynamics, and relaxations with a learned potential, and not DFT (78 atoms): 141 s on one shared H100.", "relaxations with a learned potential, and not DFT, 2 runs (78 to 79 atoms): 1 to 2 s each on one shared H100.", "rev-vdW-DF2 relaxation of a slab in our DFT code, 8 runs (78 to 79 atoms): 59 to 111 s each on 16 vCPUs (AMD EPYC, Intel Xeon).", "rev-vdW-DF2 single point on a slab in our DFT code, with a search for lower electronic states, 3 runs (78 to 79 atoms): 27 to 321 s each on 16 vCPUs (AMD EPYC).", "a search for a fragment's poses with the learned potential PET-MAD (65 atoms): 53 s on 16 vCPUs (AMD EPYC).", "a search for a fragment's poses among spectators with the learned potential PET-MAD (79 atoms): 565 s on 16 vCPUs (AMD EPYC).", "a search for spectators' places around a held fragment with the learned potential PET-MAD (79 atoms): 233 s on 16 vCPUs (Intel Xeon).", "r²SCAN+rVV10 single point on a slab in our DFT code, with a search for lower electronic states, 2 runs (78 to 79 atoms): 136 to 168 s each on 16 vCPUs (AMD EPYC).", "optB88-vdW single point on a slab in our DFT code, with a search for lower electronic states, 2 runs (78 to 79 atoms): 52 to 77 s each on 16 vCPUs (AMD EPYC).", "RPBE single point on a slab in our DFT code, with a search for lower electronic states, 2 runs (78 to 79 atoms): 30 to 62 s each on 16 vCPUs (AMD EPYC, Intel Xeon).", "rev-vdW-DF2 force constants of an adsorbate by finite differences in our DFT code (79 atoms): 196 s on 16 vCPUs (Intel Xeon)."]}